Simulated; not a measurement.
{"formula": "Ag7Au3In2", "space_group": "Cmmm", "property": "relaxed structure and formation energy", "method": {"name": "r²SCAN", "program": "dft", "known_error": "On alloys and other crystals with few anions or none in our tests, it missed measured formation enthalpies by 0.05 eV per atom and volumes by 1.5% on average. Its competing phases and elements may have used any of our builds. Put on one zero, their energies agreed within 0.13 meV per atom in nine of ten, but about one magnetic run in fifty ended in another state."}, "notes": ["A learned potential took the relaxation's first steps, and DFT finished it. No distortion of lower symmetry was looked for, except any that an order of spins or orbitals brings, so the crystal may be unstable against one.", "The values with spin–orbit coupling rest on a further run, with no atom moved. All the others leave it out.", "The hull is built from a list of measured and predicted phases of these elements, in the same method. Most of those were relaxed by a learned potential and then loosely by DFT, which in a few left the potential's cell as it was.", "In our tests the cohesive energies of 22 transition metals missed by 0.4 eV per atom on average, and a compound carries its elements' errors in proportion.", "The states at the Fermi level are averaged over about 0.1 eV.", "A label such as Ag1 counts that element's sites, in the structure's order.", "The formation energy is relative to fcc Ag, fcc Au and tetragonal In.", "Our list of phases has no other structure of this formula, so none was compared."], "structure": {"cell": {"a": 3.932, "b": 29.319, "c": 4.102}, "sites": [["Ag", "2a", 0, 0, 0], ["Ag", "4i", 0, 0.2869, 0], ["Ag", "4i", 0, 0.4258, 0], ["Ag", "4j", 0, 0.0719, 0.5], ["Au", "2c", 0.5, 0, 0.5], ["Au", "4j", 0, 0.2126, 0.5], ["In", "4j", 0, 0.3562, 0.5]], "relaxed_in": "r²SCAN", "before_relaxation": {"source": "a calculated one from the Alexandria database", "space_group": "C2/m", "cell": {"a": 29.602, "b": 4.004, "c": 4.128, "beta": 90.56}, "sites": [["Ag", "2a", 0, 0, 0], ["Ag", "4i", 0.0722, 0, 0.5007], ["Ag", "4i", 0.2865, 0, 0.0006], ["Ag", "4i", 0.4262, 0, 0.0003], ["Au", "2d", 0, 0.5, 0.5], ["Au", "4i", 0.2122, 0, 0.4992], ["In", "4i", 0.3564, 0, 0.5028]]}}, "values": {"formation_energy_eV_per_atom": -0.017, "energy_above_hull_meV_per_atom": 101, "cohesive_energy_eV_per_atom": 2.95, "band_gap_eV": 0.0, "states_at_fermi_level_per_eV_per_atom": 0.27, "unenhanced_sommerfeld_coefficient_mJ_per_K2_per_mol_of_atoms": 0.63, "density_g_per_cm3": 11.07, "volume_Å3_per_atom": 19.7, "magnetic_order": "none", "formation_energy_with_spin_orbit_eV_per_atom": -0.016, "band_gap_with_spin_orbit_eV": 0.0, "states_at_fermi_level_with_spin_orbit_per_eV_per_atom": 0.27, "dimensions_of_bonding": 3, "is_polar": false, "nearest_neighbours_Å": {"Au–In": 2.82, "Ag–Ag": 2.84, "Ag–Au": 2.84}, "neighbours": {"Ag1": "4 Au at 2.84 Å and 8 Ag (4 at 2.93 and 4 at 2.94 Å) [cuboctahedron]", "Ag2": "6 Au (4 at 2.84 and 2 at 2.99 Å), 2 In at 2.89 Å and 2 Ag at 2.92 Å", "Ag3 and Ag4": "6 Ag at 2.84 to 2.94 Å, 2 In at 2.88 to 2.89 Å and 2 Au at 2.88 to 2.99 Å", "Au1": "12 Ag (4 at 2.84, 4 at 2.88 and 4 at 2.99 Å) [cuboctahedron]", "Au2": "2 In at 2.82 Å, 6 Ag (4 at 2.84 and 2 at 2.99 Å) and 2 Au at 2.95 Å", "In": "2 Au at 2.82 Å and 6 Ag (2 at 2.88 and 4 at 2.89 Å)"}, "shortest_distances_of_other_pairs_Å": {"In–In": 3.93}, "lowest_mixture_of_other_formulas": [{"formula": "Ag3Au", "space_group": "Pm-3m", "share_of_atoms": 0.6, "formation_energy_eV_per_atom": -0.059, "structure_is_from": "the Materials Project"}, {"formula": "AuIn2", "space_group": "Fm-3m", "share_of_atoms": 0.25, "formation_energy_eV_per_atom": -0.312, "structure_is_from": "the Materials Project"}, {"formula": "Ag8Au", "space_group": "I4/mmm", "share_of_atoms": 0.15, "formation_energy_eV_per_atom": -0.03, "structure_is_from": "Alexandria"}], "energy_above_that_mixture_meV_per_atom": 101}, "notes_on_the_results": {"notes": ["The crystal's relaxation began in space group C2/m with 12 atoms in the primitive cell, and ended within 0.03 Å of the higher symmetry of space group Cmmm.", "No lower state came from starting with parallel spins."]}, "run_times": {"relaxation_and_ground_state": ["The learned potential PET-MAD, first guess at the structure, which DFT may not use (12 atoms): 9 s on 4 vCPUs (AMD EPYC).", "r²SCAN single point, 2 runs (12 atoms): 25 s (49 k-points, spin-polarised) and 35 s (140 k-points, light settings) on 4 vCPUs (Intel Xeon).", "r²SCAN single point, 2 runs (12 atoms, 140 k-points, spin-polarised, light settings): 13 to 14 s each on 16 vCPUs (Intel Xeon).", "r²SCAN relaxation, 2 runs (12 atoms): 29 s (192 k-points, 10 steps) and 38 s (480 k-points, 5 steps) on 16 vCPUs (Intel Xeon).", "r²SCAN single point with band energies (12 atoms, 200 k-points, bands at 298 k-points): 23 s on 16 vCPUs (Intel Xeon).", "r²SCAN single point with density of states (12 atoms, 81 k-points, 648-point k-mesh for the density of states): 17 s on 16 vCPUs (Intel Xeon).", "r²SCAN+SOC single point with density of states (12 atoms, 81 k-points, 648-point k-mesh for the density of states): 2.3 min on 16 vCPUs (Intel Xeon).", "Together these used 77 vCPU-minutes."]}}